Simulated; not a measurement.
{"formula": "Bi2Sn3Te2S4", "space_group": "R-3m", "property": "spin–orbit splittings at the band edges", "method": {"name": "r²SCAN with spin–orbit coupling", "program": "dft", "known_error": "In our tests on 11 semiconductors with no atom heavier than tellurium, r²SCAN's split-off energies were typically 5% under the measured ones (in Carrier and Wei, arXiv:cond-mat/0403409), while its gaps are usually too narrow, and its spin splittings have had only one test against measurement (Sakano et al., arXiv:1205.3005)."}, "notes": ["The bands, and so the gap, were made self-consistent with spin–orbit coupling, with no atom moved.", "The remaining notes are on the crystal's structure and ground state.", "Without spin–orbit coupling, the gap in r²SCAN+rVV10 of a compound of Pb, Bi or Po can be far wider than the real one, as it is in PbTe and Bi₂Te₃."], "structure": {"cell": {"a": 4.175, "c": 60.435}, "sites": [["Bi", "6c", 0, 0, 0.4437], ["Sn", "3a", 0, 0, 0], ["Sn", "6c", 0, 0, 0.2792], ["Te", "6c", 0, 0, 0.193], ["S", "6c", 0, 0, 0.0806], ["S", "6c", 0, 0, 0.3603]], "relaxed_in": "r²SCAN+rVV10", "starting_structure": "a calculated one, made by putting other elements into a structure from the Materials Project or the Crystallography Open Database and relaxing it with the learned potential PET-OMat"}, "values": {"r²SCAN_gap_without_the_coupling_eV": 0.12, "r²SCAN_gap_with_the_coupling_eV": 0.0}, "ground_state": {"method": "r²SCAN+rVV10", "program": "dft", "energy_above_hull_meV_per_atom": 55, "magnetic_order": "none"}, "notes_on_the_results": {"notes": ["With the coupling any gap is under 0.05 eV in this functional, so there are no band edges to tell of.", "HSE06 with the coupling keeps a gap, of 0.08 eV."]}, "run_times": {"this_property": ["r²SCAN single point, 2 runs (11 atoms): 8 s (49 k-points) and 14 s (169 k-points) on 4 vCPUs (AMD EPYC).", "r²SCAN single point with band energies (11 atoms, 100 k-points, bands at 56 k-points): 8 s on 16 vCPUs (AMD EPYC).", "r²SCAN single point with band energies, 2 runs (11 atoms, 100 k-points): 9 s (bands at 3 k-points) and 11 s (bands at 24 k-points) on 4 vCPUs (AMD EPYC).", "r²SCAN+SOC single point with band energies (11 atoms, 49 k-points, with a search for the band edges over many further k-points): 8 s on 16 vCPUs (AMD EPYC).", "Together these used 7.1 vCPU-minutes."]}}